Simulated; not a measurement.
{"property": "XPS core-level shifts at a defect", "host": "bixbyite In₂O₃", "formula": "In2O3", "space_group": "Ia-3", "defect": "W on a site of In next to a vacancy of In", "symbol": "W_In–v_In(0)", "charge": 0, "series": ["Core-level shifts of W in bixbyite In₂O₃", "Core-level shifts of the host's atoms around a guest on a site of In next to a vacancy of In in bixbyite In₂O₃"], "method": "Every value is calculated by DFT, and not measured, in the plane-wave PAW program VASP 6.6.1. The cell has 160 sites, on a lattice from r²SCAN in our DFT code, with one mean-value k-point, a cutoff of 410 eV and the PAW files In_d, O and W_sv. The start is the lowest state of this charge in an earlier search of many sites, shapes and spins, in r²SCAN and HSE06. Its relaxation is in the meta-GGA r²SCAN, as a closed shell. That state's bonds, charges and core levels are used to choose at most three atoms, within 5.5 Å of the defect. On that structure, r²SCAN, the screened hybrid HSE06 and the GGA PBEsol give each one's binding energy as the difference of two total energies (ΔSCF), without and with a whole core hole. Its electron leaves the cell, the valence electrons relax, and the atoms and the other core electrons are held. The hole has no spin, and there is no spin–orbit coupling. Such an energy holds a constant of the PAW file, so only its shift is given, from a reference in the same supercell. Our own code aligns each cell with the perfect one by its far atoms' core levels, and takes out the potential of a charged defect's images, as Kumagai and Oba's point charges (Phys. Rev. B 89, 195205) in the crystal's calculated static permittivity. Bader charges are from critic2, with the smooth valence density summed in the whole density's basins, so they can differ from all-electron ones. The warm-ups start from neutral atoms' density, which in a charged cell draws a harmless warning from VASP's mixer (BRMIX).", "definitions": "A positive shift is to a higher binding energy. It's that between two peaks of one sample, with one Fermi level, in the limit of few defects. A defect that moves the Fermi level also moves all the peaks together, which isn't counted. A charged defect's own potential is counted, with no screening by free carriers or by a nearby defect of the other sign. The initial-state part is from the Kohn–Sham core level in the ground state, and the screening part is the rest, which is negative where the electrons screen the hole better than at the reference. The final state is the one that an SCF with a closed shell reached, and there are no satellites, widths or intensities. Few atoms lie beside a dilute defect, so a shift doesn't show that its peak could be seen. A small v is a vacancy.", "lab_check": "This method missed its lab check, whose mark was a mean miss of 25%. On 36 shifts of a host's atom with one or two known bonds changed, r²SCAN's mean miss was 0.63 eV, or 56% of the measured shifts' mean size (59% in HSE06 and 52% in PBEsol). Of the 34 that were measured at 0.3 eV or more, it gave 33 the right sign and 1 almost no shift, but it gave the smaller shift of Si–H in silicon the wrong sign. All are lines of O, C, Si, Ge or As, so no metal's line was checked, and none was measured at a lone defect in a bulk crystal. They are of the same bond at a surface, at an interface or in a film, where its strain, screening and charge differ. Our shift was too large in 13 of the 14 where our defect was charged (mostly O–H), and too small in 15 of the 22 where it was neutral. On 6 shifts between two forms of a guest, mostly in heavily doped or implanted samples, r²SCAN's mean miss was 2.55 eV (89%), with every sign right. Most of that miss is from two shifts in SiO₂ between forms of opposite charge, which it made about 2.5 times too large.", "known_error": "In our tests in r²SCAN, a cell about twice as large moved 35 shifts at 16 charged defects by a mean 0.02 eV (1.5% of their mean size) and at most 0.08, and 12 shifts at 6 neutral ones by a mean 0.04 eV (6%) and at most 0.15, at a deep defect in silicon. A cutoff of 600 eV with harder PAW files for the light elements moved 20 shifts by a mean 0.01 eV (0.7%). Like atoms' core levels in the perfect cells differ by up to 0.04 eV, and mostly by under 0.01, so a shift of under 0.1 eV means little. Searching 61 defects again, with three times the random moves, found a lower state at 7 of their 183 stable charges (4%).", "lines": [{"line": "W 4f", "atom": "W1", "which": "the defect's own W", "neighbours_in_r²SCAN": "6 O at 1.81 to 2.15 Å", "Bader_charge_in_r²SCAN_e": 2.99, "against": "the line of W_In(+3) in the same crystal", "note": "With the hole the lowest empty level lies only 0.14 eV in r²SCAN and 0.13 eV in PBEsol above the highest filled one, at this k-point. So some charge may have fallen towards that hole, or another final state may lie close by, and this shift is less sure.", "shift_eV": {"r²SCAN": -1.09, "HSE06": -1.14, "PBEsol": -1.03}, "agreement_between_methods": "The three methods agree on the sign. They span 0.11 eV, or 10% of their mean size.", "parts_in_r²SCAN_eV": {"initial_state": -1.17, "screening": 0.08}, "alignment_and_images_included_in_r²SCAN_eV": -1.01, "reference_sites_in_r²SCAN": [{"neighbours": "6 O at 1.88 to 2.11 Å", "Bader_charge_e": 3.01}]}, {"line": "O 1s", "atom": "O2", "which": "the O whose bonds the defect changes most, or one of several such, which is on or near a site of its own, 1.8 Å from the nearest part of the defect", "neighbours_in_r²SCAN": "1 W at 1.81 Å and 2 In at 2.25 to 2.48 Å", "Bader_charge_in_r²SCAN_e": -1.08, "against": "the line of O in the perfect crystal", "shift_eV": {"r²SCAN": 0.93, "HSE06": 0.98, "PBEsol": 0.81}, "agreement_between_methods": "The three methods agree on the sign. They span 0.17 eV, or 19% of their mean size.", "parts_in_r²SCAN_eV": {"initial_state": 1.05, "screening": -0.12}, "alignment_and_images_included_in_r²SCAN_eV": -0.17, "reference_sites_in_r²SCAN": [{"neighbours": "4 In at 2.13 to 2.23 Å", "Bader_charge_e": -1.29}]}, {"line": "In 3d", "atom": "In17", "which": "the In whose bonds the defect changes most, or one of several such, which is on or near a site of its own, 3.4 Å from the nearest part of the defect", "neighbours_in_r²SCAN": "6 O at 2.09 to 2.45 Å", "Bader_charge_in_r²SCAN_e": 1.93, "against": "the line of In on the same kind of site in the perfect crystal", "shift_eV": {"r²SCAN": 0.35, "HSE06": 0.37, "PBEsol": 0.31}, "shift_from_the_mean_line_of_all_its_sites_eV": {"r²SCAN": 0.36, "HSE06": 0.38, "PBEsol": 0.32}, "agreement_between_methods": "The three methods agree on the sign. They span 0.06 eV, or 17% of their mean size.", "parts_in_r²SCAN_eV": {"initial_state": 0.36, "screening": -0.01}, "alignment_and_images_included_in_r²SCAN_eV": -0.17, "reference_sites_in_r²SCAN": [{"share": 0.25, "neighbours": "6 O at 2.18 Å", "Bader_charge_e": 1.94, "shift_from_the_mean_eV": -0.04}, {"is_this_atom's": true, "share": 0.75, "neighbours": "6 O at 2.13 to 2.23 Å", "Bader_charge_e": 1.93, "shift_from_the_mean_eV": 0.01}]}], "structure_in_r²SCAN": {"shape": "One W lies on a 6-fold site of In, with 6 O at 1.81 to 2.15 Å. A 6-fold site of In is empty, 3.37 Å from the W. The empty site of In is of kind 1 of 2, which has 6 O at 2.18 Å in the perfect crystal. The site of In that holds W is of kind 2 of 2, which has 6 O at 2.13 to 2.23 Å in the perfect crystal.", "largest_force_eV_per_Å": 0.04, "triplet_above_the_closed_shell_at_this_structure_and_k_point_eV": 2.1, "nearest_and_most_shifted_atoms": {"columns": "atom, x, y and z (Å from the defect's middle), Bader charge (e), and initial-state shift (eV; In 3d, O 1s and W 4f) from its own site in the perfect crystal, or for one of the defect's own atoms from its reference", "rows": ["W1 -1.124 0.027 -1.256 +2.99 -1.17", "O2 -0.711 -1.231 -0.028 -1.08 +1.05", "O3 -2.642 0.742 -0.384 -1.19 +0.93", "O4 -0.210 1.446 -0.324 -1.17 +0.59", "O5 -2.491 -0.827 -2.374 -1.23 +0.74", "O6 -0.469 1.122 -2.787 -1.24 +0.69", "O7 0.080 -1.339 -2.398 -1.27 +0.48", "O8 2.532 -1.135 -0.311 -1.24 -0.80", "O9 -0.317 1.114 2.824 -1.24 -0.82", "O10 2.707 1.428 2.407 -1.25 -1.14", "O11 2.268 -1.637 2.721 -1.25 -1.11", "In12 3.278 -0.064 3.746 +1.94 -0.61", "In13 3.625 -2.183 1.242 +1.94 -0.53", "In14 1.176 2.474 3.440 +1.94 -0.52", "In15 -1.371 2.193 1.380 +1.92 +0.09", "In16 1.180 -2.539 -0.949 +1.93 +0.06", "In17 1.152 2.515 -1.591 +1.93 +0.36"]}, "references": {"W_In(+3)": "One W lies on a 6-fold site of In, with 6 O at 1.88 to 2.11 Å. The site of In that holds W is of kind 2 of 2, which has 6 O at 2.13 to 2.23 Å in the perfect crystal."}, "primitive_cell_Å": ["5.0785 5.0785 5.0785", "5.0785 -5.0785 -5.0785", "-5.0785 5.0785 -5.0785"], "supercell_matrix": [[-1, 1, 0], [-1, -1, -2], [-1, -2, -1]], "nearest_image_Å": 14.4}, "run_times": ["r²SCAN relaxation in VASP, with core levels and a triplet's single point, 2 runs (159 to 160 atoms): 1,832 to 2,053 s each on 16 vCPUs (AMD EPYC).", "r²SCAN relaxation of the perfect cell in VASP, with core levels and Bader charges (160 atoms): 545 s on 16 vCPUs (AMD EPYC).", "r²SCAN single point in VASP, and its Bader charges in critic2, 3 runs (159 to 160 atoms): 698 to 1,185 s each on 16 vCPUs (AMD EPYC).", "r²SCAN single points without a core hole and with each, in VASP, from a semilocal warm-up, 4 runs (159 to 160 atoms): 1,473 to 4,683 s each on 16 vCPUs (AMD EPYC).", "HSE06 single point without a core hole, in VASP, from a semilocal warm-up, 3 runs (159 to 160 atoms): 1,614 to 2,692 s each on 16 vCPUs (AMD EPYC, Intel Xeon).", "HSE06 single point with a core hole, in VASP, from a semilocal warm-up, 7 runs (159 to 160 atoms): 1,408 to 3,463 s each on 16 vCPUs (AMD EPYC, Intel Xeon).", "PBEsol single points without a core hole and with each, in VASP, from a semilocal warm-up, 4 runs (159 to 160 atoms): 446 to 1,862 s each on 16 vCPUs (AMD EPYC).", "PBEsol single point without a core hole, in VASP, from a semilocal warm-up (160 atoms): 215 s on 16 vCPUs (AMD EPYC)."]}